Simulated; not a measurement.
{"formula": "Sn2PO4", "space_group": "C2", "property": "plasma frequency and Fermi velocity", "method": {"name": "r²SCAN+rVV10", "program": "The DFT code and BoltzTraP2 26.3.1", "known_error": "In our tests on 28 metals, its plasma frequencies missed the measured ones by 13% in the median and were mostly too high, most of all in the magnets Fe and FeSn, at 1.7 and 2.6 times the measured."}, "notes": ["BoltzTraP2 interpolated the bands from 1264 irreducible k-points. The sums over the Fermi surface are at 300 K, without spin–orbit coupling. The plasma frequency is Drude's, unscreened. All electrons are taken to have one mean free path λ, which isn't calculated. Correlations that make electrons heavier are left out."], "caution": "Some of these results are doubtful; see the notes after them.", "values": {"plasma_frequency_eV": 3.91, "rms_fermi_velocity_1e5_m_per_s": 12.5, "resistivity_times_mean_free_path_1e-16_ohm_m2": 40.2, "lowest_plasma_frequency_eV": 0.35, "highest_plasma_frequency_eV": 6.75, "resistivity_times_mean_free_path_along_best_axis_1e-16_ohm_m2": 13.5, "resistivity_times_mean_free_path_along_worst_axis_1e-16_ohm_m2": null}, "structure": {"cell": {"a": 7.443, "b": 6.474, "c": 6.028, "beta": 120.15}, "sites": [["Sn", "4c", 0.0009, 0, 0.7544], ["P", "2a", 0, 0.5476, 0], ["O", "4c", 0.071, 0.6822, 0.2413], ["O", "4c", 0.182, 0.4063, 0.0437]], "relaxed_in": "r²SCAN+rVV10", "starting_structure": "a calculated one from the Alexandria database"}, "ground_state": {"method": "r²SCAN+rVV10", "program": "dft", "energy_above_hull_meV_per_atom": 98, "magnetic_order": "none"}, "notes_on_the_results": {"notes": ["The plasma frequency is 6.75 eV along c, 0.38 along b and 0.35 normal to the bc plane, with a root mean square of 3.91. On their own k-mesh, these sums have 0.067 states per eV and atom at the Fermi level.", "The resistivity times λ is 13.5 × 10⁻¹⁶ Ω m² along c, 4200 along b and 5000 normal to the bc plane, with a harmonic mean of 40.2. A product of over 999 isn't given as a value, since it is only rough, and the k-mesh's noise can make it far too low.", "Its free electrons move almost only along one direction. Such a metal often opens a gap by a Peierls distortion, which needs a larger cell or less symmetry than the relaxation allows."]}, "run_times": {"this_property": ["r²SCAN+rVV10 single point with band energies, 5 runs (7 atoms, 360 k-points): from 11 s (bands at 172 k-points) to 22 s (bands at 1,264 k-points) on 16 vCPUs (AMD EPYC), summing to 78 s.", "BoltzTraP2, band interpolation and Boltzmann transport, 3 runs (7 atoms, 1 band): from 2 s (172 irreducible k-points) to 8 s (1,264 irreducible k-points) on 4 vCPUs (AMD EPYC), summing to 13 s.", "Together these used 22 vCPU-minutes."]}}